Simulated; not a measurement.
{"formula": "BaTcBr6", "space_group": "C2/m", "property": "refractive index and optical absorption", "method": {"name": "r²SCAN+rVV10 by independent particles, moved to HSE06's gap, without excitons, local fields, phonons or spin–orbit coupling", "program": "dft", "known_error": "We have no test on magnets, and in our tests on 54 other crystals with direct gaps over 1.2 eV, it missed the refractive index measured below the gap by 3% on average."}, "notes": ["In a magnet one shift for all transitions is crude, and those within an ion's own shell, which colour many such crystals, are missing.", "The onsets share the error of HSE06's gap. In our one test on a magnet of a 4d or 5d metal HSE06's gap was about 2 eV wider than the measured one, and in 44 magnetic insulators of 3d metals it missed by 0.7 eV on average.", "The remaining notes are on the crystal's structure and ground state.", "Without a U, the gap in r²SCAN+rVV10 of a compound with moments on an open d shell can be several times too narrow.", "r²SCAN+rVV10 can choose the wrong magnetic order, or give one to a crystal that really has none."], "caution": "The crystal's structure or ground state is in some doubt; see the notes after the results.", "structure": {"cell": {"a": 8.096, "b": 9.995, "c": 6.394, "beta": 108.53}, "sites": [["Ba", "2a", 0, 0, 0], ["Tc", "2d", 0, 0.5, 0.5], ["Br", "4i", 0.2112, 0, 0.5657], ["Br", "8j", 0.1147, 0.3247, 0.7895]], "relaxed_in": "r²SCAN+rVV10", "starting_structure": "a calculated one from the Alexandria database"}, "values": {"refractive_index_at_long_wavelengths": 2.26, "electronic_permittivity": 5.13, "refractive_index_at_589_nm": 2.5, "refractive_index_at_589_nm_by_polarisation": {"at 28° from c": 2.48, "along b": 2.48, "at 47° from a": 2.55}, "birefringence_at_long_wavelengths": 0.082, "birefringence_at_589_nm": 0.068, "abbe_number": null, "onset_of_direct_absorption_at_1_per_μm_eV": 2.5, "onset_above_band_gap_eV": 0.28, "onset_of_direct_absorption_at_10_per_μm_eV": 2.77, "direct_absorption_at_589_nm_per_μm": 0, "efficiency_of_an_ideal_solar_cell_0.5_μm_thick_by_direct_absorption_percent": 10.9}, "ground_state": {"method": "r²SCAN+rVV10", "program": "dft", "energy_above_hull_meV_per_atom": 37, "magnetic_order": "antiferromagnetic"}, "notes_on_the_results": {"notes": ["Every transition is moved up by 0.80 eV, which makes the least direct gap 2.38 eV, as in HSE06. The band gap in HSE06 is 2.22 eV, and without phonons nothing is absorbed between the two.", "The transition across r²SCAN+rVV10's least direct gap is forbidden or nearly so: its Kane energy 2|p|²/m is under 0.01 eV. The first transition at that point whose mean Kane energy is 1 eV or more lies 0.66 eV higher.", "Some polarisation reaches 1 per μm at 2.49 eV, and at 2.59 eV all of them do, a spread of 0.10 eV. The first polarisation lies at 26° from c and the last at 44° from a, 90° apart.", "Up to 9 eV, the mean ε₂, smoothed by 0.1 eV, has peaks of 5.9 at 3.8 eV and 3.9 at 7.4 eV.", "The mean index rises by 0.3841 from 656 to 486 nm, for an Abbe number of 3.9, which doesn't count, since the crystal absorbs at or near those wavelengths.", "Sunlight (AM1.5G) offers 10.3 mA/cm² above the band gap of 2.22 eV, of which a film 500 nm thick on a mirror, with no reflection at its front, absorbs 6.2 by direct transitions. With only the radiative loss of a perfect absorber with that gap, a film's efficiency would be 10.9%.", "The remaining notes are on the crystal's structure and ground state.", "The crystal's relaxation moved far from the starting structure.", "The crystal's structure is within 0.1 Å of space group R-3m.", "The crystal's strongest bonds, judged by their lengths, formed chains before its relaxation, and now form a three-dimensional network."]}, "run_times": {"this_property": ["HSE06 single point with band energies (16 atoms, 18 k-points, bands at 5 k-points, spin-polarised): 76 s on 16 vCPUs (Intel Xeon).", "r²SCAN+rVV10 single point with independent-particle optics (16 atoms, 96 k-points, 173 bands, k·p interpolation between the k-points, spin-polarised): 2.0 min on 16 vCPUs (Intel Xeon).", "r²SCAN+rVV10 single point with independent-particle optics (16 atoms, 96 k-points, 1 k-point for the optics, 51 empty bands, spin-polarised): 68 s on 16 vCPUs (Intel Xeon).", "Together these used 71 vCPU-minutes."]}}